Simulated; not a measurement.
{"formula": "CsNbB2O6", "space_group": "Pmn2_1", "property": "point defect", "of": {"defect": "Si on B's site"}, "method": {"name": "HSE06 supercell at one k-point, with the atoms held where r²SCAN left them after a search in PBEsol, and corrected for its size", "program": "VASP 6.6.1, with our DFT code for the band gap and the permittivities, and pydefect 0.10.1 for the correction"}, "notes": ["Charges from +1 to −1 were calculated, in a supercell of 80 atoms whose images lie 11.0 Å apart. There, at one mean-value k-point, away from Γ, VASP relaxed ten defect structures with PBEsol, and then, with r²SCAN, the best at each charge that the defect held. A relaxation stops, often at its first step in the second functional, once it is predicted to gain under 4 meV more in the first or 8 meV in the second, and that gain is counted. One that runs out of steps may have up to 50 meV left. The size correction (after Kumagai and Oba) uses a static permittivity of 8.4 to 10.6 by axis.", "Only the nearest neighbours are listed, so longer bonds may be left out.", "In such a compound of Nb, HSE06's gap may be too wide as well as too narrow, and the levels' depths err with it.", "The remaining notes are on the crystal's structure and ground state.", "In a wide-gap oxide of Ti, V, Nb, Ta, Mo or W, the gap in r²SCAN is typically 0 to 15% below the measured edge of absorption, by our tests."], "caution": "Some of these results are doubtful; see the notes after them.", "values": {"host_band_gap_eV": 4.82, "stable_charges": null, "transition_levels": [{"charges": "+1/-1", "above_valence_band_eV": null, "below_conduction_band_eV": null}]}, "structure": {"cell": {"a": 7.579, "b": 3.996, "c": 9.766}, "sites": [["Cs", "2a", 0, 0.0305, 0], ["Nb", "2a", 0, 0.3859, 0.3897], ["B", "4b", 0.1632, 0.5111, 0.678], ["O", "2a", 0, 0.5346, 0.7439], ["O", "2a", 0, 0.937, 0.3889], ["O", "4b", 0.1765, 0.4408, 0.5429], ["O", "4b", 0.191, 0.4346, 0.2551]], "relaxed_in": "r²SCAN", "starting_structure": "a measured one from the Crystallography Open Database"}, "ground_state": {"method": "r²SCAN", "program": "our DFT code", "energy_above_hull_meV_per_atom": 0, "magnetic_order": "none"}, "notes_on_the_results": {"notes": ["VASP then ran HSE06 on three of the defect's structures and on the perfect cell, with the atoms held. Those are the states that were stable in r²SCAN or might become so, and the hybrid hasn't tested any other charge. The valence-band top is the perfect cell's highest level, moved by r²SCAN's step from its k-point to the true top, and the gap of 4.8 eV is HSE06's by our DFT code.", "As the Fermi level rises through the gap, the defect's charge seems to go from +1 to −1. (+1/−1) isn't settled: at a charge of 0, the study in r²SCAN, with self-interaction taken out, traps its electron, and the hybrid binds it less than that study does, and by under 0.6 eV if at all, on a structure from that study. Whatever that state's energy, the charges +1 and −1 cross 4.31 eV above the valence-band top and 0.51 eV below the conduction-band bottom, so the donor level is at least that deep. The charge of −1 may not be stable at all, since the state at a charge of 0 may lie lower.", "Counting from the valence-band top, the study from r²SCAN's energies, in the same gap, has (+1/0) at 4.13 eV; (0/−1) unsettled at 4.50 eV. That study's energy at a charge of 0 isn't plain r²SCAN's, whose self-interaction tends to spread a carrier. The trapped electron's energy is taken from its orbital, as calculated in the same structure without that carrier.", "At a charge of +1, it has 4 O at 1.60 to 1.70 Å, where B had 3 O at 1.35 to 1.40 Å, and lies 1.1 Å off the site, and one O atom has moved 1.1 Å towards the defect's site. At a charge of −1, it has 3 O at 1.63 to 1.68 Å, where B had 3 O at 1.35 to 1.40 Å, and lies 1.0 Å off the site, and one B atom has moved 0.9 Å towards the defect's site.", "With self-interaction taken out, the study in r²SCAN traps an electron 0.68 eV from the conduction-band bottom, at a charge of 0. Methods can differ by half an eV or more on such a carrier, even on one structure.", "These further numbers aren't settled. A state at a charge of 0 isn't counted, since a carrier is bound less than in r²SCAN with its self-interaction taken out. If it is counted, then by HSE06's own states, at +1, 0 and −1, the metastable (+1/0) lies 0.25 eV below the conduction-band bottom."], "on_the_method": {"known_error": "Twenty donors' levels were 0.13 eV from measured ones on average, but the eight deeper than 0.1 eV were 0.3 off and the worst 1.2."}}, "run_times": {"this_property": ["Our DFT code, r²SCAN single point (20 atoms, 36 k-points): 16 s on 4 vCPUs (Intel Xeon).", "Our DFT code, HSE06 single point with band energies (20 atoms, 20 k-points, bands at 4 k-points): 45 s on 16 vCPUs (AMD EPYC).", "Our DFT code, r²SCAN single point with band energies (20 atoms, 72 k-points, bands at 4 k-points): 23 s on 4 vCPUs (AMD EPYC).", "Our DFT code, r²SCAN DFPT Γ-point phonons, permittivity and Born charges with their ground state (20 atoms, 36 k-points, further k-points of its own for the field's response): 57 s on 16 vCPUs (AMD EPYC).", "pydefect, finite-size charge corrections, 16 runs: 2 to 4 s each on 4 vCPUs, summing to 43 s.", "Its runs, timed or not, include those on the perfect crystal, and the semilocal search for the defect's structures."]}}